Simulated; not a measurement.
{"formula": "Ti3V", "space_group": "Cmcm", "property": "relaxed structure and formation energy", "method": {"name": "r²SCAN", "program": "dft", "known_error": "On magnetic metals in our tests, it missed measured formation enthalpies by 0.08 eV per atom and volumes by 2% on average. Its competing phases and elements may have used any of our builds. Put on one zero, their energies agreed within 0.13 meV per atom in nine of ten, but about one magnetic run in fifty ended in another state."}, "notes": ["A learned potential took the relaxation's first steps, and DFT finished it. No distortion of lower symmetry was looked for, except any that an order of spins or orbitals brings, so the crystal may be unstable against one.", "The hull is built from a list of measured and predicted phases of these elements, in the same method. Most of those were relaxed by a learned potential and then loosely by DFT, which in a few left the potential's cell as it was.", "In our tests the cohesive energies of 22 transition metals missed by 0.4 eV per atom on average, and a compound carries its elements' errors in proportion.", "The states at the Fermi level are averaged over about 0.1 eV.", "A label such as Ti1 counts that element's sites, in the structure's order.", "The formation energy is relative to ω-Ti (lower in r²SCAN than its usual form) and bcc V.", "Our list of phases has no other structure of this formula, so none was compared.", "r²SCAN can give a metal moments that are too large, or that the real one lacks, and can choose the wrong order."], "structure": {"cell": {"a": 6.515, "b": 9.093, "c": 4.552}, "sites": [["Ti", "4c", 0, 0.1254, 0.25], ["Ti", "8g", 0.2408, 0.377, 0.25], ["V", "4c", 0, 0.6293, 0.25]], "relaxed_in": "r²SCAN", "before_relaxation": {"source": "a calculated one from the Alexandria database", "space_group": "Cmcm", "cell": {"a": 7.137, "b": 8.504, "c": 4.288}, "sites": [["Ti", "4c", 0, 0.1172, 0.25], ["Ti", "8g", 0.2164, 0.3851, 0.25], ["V", "4c", 0, 0.6693, 0.25]]}}, "values": {"formation_energy_eV_per_atom": -0.005, "energy_above_hull_meV_per_atom": 2, "cohesive_energy_eV_per_atom": 4.69, "band_gap_eV": 0.0, "states_at_fermi_level_per_eV_per_atom": 0.95, "unenhanced_sommerfeld_coefficient_mJ_per_K2_per_mol_of_atoms": 2.24, "density_g_per_cm3": 4.79, "volume_Å3_per_atom": 16.85, "magnetic_order": "antiferromagnetic", "kind_of_order_is_decided_in_this_method": true, "net_moment_μB_per_formula_unit": 0.0, "dimensions_of_bonding": 3, "is_polar": false, "nearest_neighbours_Å": {"Ti–V": 2.76, "Ti–Ti": 2.77}, "neighbours": {"Ti1": "10 Ti (8 at 2.77 to 2.83 and 2 at 3.22 Å) and 4 V (2 at 3.19 and 2 at 3.26 Å)", "Ti2": "4 V (2 at 2.76, 1 at 2.78 and 1 at 2.82 Å) and 10 Ti at 2.77 to 3.38 Å", "V": "12 Ti (8 at 2.76 to 2.82 and 4 at 3.19 to 3.26 Å) and 2 V at 3.27 Å"}, "lowest_mixture_of_other_formulas": [{"formula": "Ti", "share_of_atoms": 0.625}, {"formula": "TiV2", "space_group": "I4/mmm", "share_of_atoms": 0.375, "formation_energy_eV_per_atom": -0.016, "structure_is_from": "Alexandria"}], "energy_above_that_mixture_meV_per_atom": 2}, "run_times": {"relaxation_and_ground_state": ["The learned potential PET-OMat, first guess at the structure, which DFT may not use (8 atoms): 9 s on 4 vCPUs (AMD EPYC).", "r²SCAN single point, 3 runs (8 atoms, spin-polarised): from 39 s (64 k-points) to 68 s (240 k-points, light settings) on 4 vCPUs (Intel Xeon), summing to 2.9 min.", "r²SCAN relaxation, 5 runs (spin-polarised): from 7 s (8 atoms, 288 k-points, 2 steps) to 29 s (8 atoms, 288 k-points, 6 steps) on 16 vCPUs, summing to 1.8 min.", "r²SCAN single point, 18 runs (8 atoms, light settings): from 10 s (240 k-points) to 48 s (240 k-points, spin-polarised) on 4 vCPUs (Intel Xeon), summing to 7.8 min.", "r²SCAN single point, 19 runs (spin-polarised): from 7 s (16 atoms, 128 k-points, light settings) to 48 s (16 atoms, 126 k-points, light settings) on 16 vCPUs, summing to 4.2 min.", "r²SCAN single point with band energies (16 atoms, 320 k-points, bands at 162 k-points, spin-polarised): 54 s on 16 vCPUs (AMD EPYC).", "Together these used 2.6 vCPU-hours."]}}